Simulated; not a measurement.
{"material": "ZrO2 with Sr on 6.25% of the cation sites and compensating vacancies on 3.12% of the O sites, with the dopants filling adjacent cation planes in turn, normal to the polar phase's c axis, stress-free", "series": ["ZrO2 with 2 Sr on cation sites and 2 anion vacancies, in a cell of 32 formula units, stress-free: the dopants' arrangement changes"], "method": "Plane-wave PAW DFT in our DFT code, with static nuclei, in a neutral periodic cell of 32 formula units, Zr30Sr2O62. Structures were searched with the learned potential PET-MAD, which also proposed the steps, and relaxed on r²SCAN+rVV10's forces at the k-point (¼, ¼, ¼). Values in r²SCAN, PBEsol and LDA are each relaxed again in that functional, on its own lattice, and HSE06's are single points on the r²SCAN+rVV10 structures. Energies, gaps and charges are taken on four k-points that include Γ, after a search for lower electronic states, which also tries spin in the main method, and in the others if the gap is narrow. A gap is between the last filled and the first empty level there, a defect's included. The smooth cutoff is centred at 570 eV, or 510 eV in HSE06. The cell's edges are free and its angles held. The polar phase's long axis is a, its polar and spacer layers alternate along b, and its polar axis is c. Space groups are those of the pure oxides. The starting state was tested for a plateau by relaxing its atoms further, towards 0.001 eV/Å, and then its cell if they moved, and any fall of over 0.5 meV per formula unit was kept. The reversed states and any minimum on a route weren't tested so. VASP 6.6.1 repeated the r²SCAN+rVV10 points at (¼, ¼, ¼) and 600 eV. Coordinations are Hoppe's effective ones, with their weighted bond lengths. The dopants' and vacancies' sites aren't searched again in the reversed state, so it can differ in energy. Uniform reversal is a climbing elastic band on which the rows of anions along c are held in step, as is the ions' net shift along a and b. The atoms are otherwise free. A barrier is its top over the starting state. That top wasn't tested for a second unstable direction, so a lower way may lie beside it. The polarisation is half the charge that a reversal moves along c, by Berry phases. Those phases, and the images' and the reversed state's energies, are at (¼, ¼, ¼). The steepest slope is the field along c at which the band's own path would run downhill throughout. Nothing is relaxed in a field, so it only estimates the intrinsic coercive field. Real films switch by nuclei and moving walls, at lower fields. The free path holds no atoms, and its barrier depends on the cell's size. It was searched with PET-MAD, on which its way between the saddles rests. The other methods have only the saddle that is highest in the main one.", "known_errors": ["The checks against measurements give mean differences, for r²SCAN+rVV10 unless another method is named. Our marks were set beforehand. A value's is in brackets, and changes between compositions or stresses have to be within 50% of their size, with 80% going the right way.", "The polarisation by the tetragonal route, against spontaneous ones inferred from Y-doped HfO2 films: 12% off on 3 values (mark 20%). This met our marks.", "That polarisation, against √3 times the remanent one of (111) HfO2 films with Ce, Y or Zr: 2.1 times as large on 5 values (mark 20%); the changes are 46% off; 2 of 2 go the right way. This missed our marks. A remanent value counts only the part of a film that is polar and switches.", "The steepest slope of a uniform reversal's energy against its polarisation, on the route where it's least, against the coercive fields along c of (111) HfO2 films with Ce, Y or Zr: 7.7 times as large on 5 values (mark 50%). This missed our marks. Films switch by nuclei and moving walls.", "Barriers have no measured values. Other dopants weren't checked, nor the effects of vacancies or strain.", "VASP's r²SCAN+rVV10 differs by 4% on 22 barriers (of 74 meV per formula unit on average).", "In undoped crystals, on 24 barriers (of 106 meV per formula unit on average), the differences from the RPA are 5% for r²SCAN+rVV10, 7% for r²SCAN, 5% for PBEsol, 9% for LDA and 12% for HSE06.", "The free path is searched twice, the second time harder, and the lower sound one is kept. ", "Our DFT code warns that the Berry phases' mesh is coarse, but 2×2×4 k-points changed 15 polarisations by 0.3% at most.", "Another quasi-random arrangement of the dopants changed 48 uniform barriers by 11% on average, and 37 meV per formula unit at most."], "starting_state": {"r²SCAN+rVV10": {"a_b_c_A": [5.275, 5.086, 5.133], "volume_per_cation_site_A3": 34.42, "by_element": {"Sr": {"coordination": 6.5, "bond_A": 2.459, "bader_charge_e": 1.59}, "Zr": {"coordination": 6.5, "bond_A": 2.139, "bader_charge_e": 2.68}, "O": {"coordination": 3.3, "bond_A": 2.143, "bader_charge_e": -1.35}}, "mean_anion_shifts_from_fluorite_A": {"tetragonal_along_a": 0.326, "polar_along_c": 0.285, "antipolar_along_c": 0.277}}, "gap_eV": {"r²SCAN+rVV10": 4.03, "HSE06": 5.14}}, "uniform_reversal": {"by the tetragonal structure": {"motion": "The threefold oxygens go back through their fluorite sites, and the same layers end polar.", "no_band_to_a_reversed_state": "In r²SCAN+rVV10 the reversed state relaxed to a structure nearer to the tetragonal phase. It ended 0.27 Å rms from the pure tetragonal phase, with 2 atoms over 0.7 Å from its sites, and 17% of the way to the antipolar phase.", "r²SCAN+rVV10": {"tetragonal_minimum": "yes", "anions'_mean_travel_against_the_cations_A": 0.203, "effective_charge_of_an_anion_over_that_travel_e": -1.98, "images": {"charge_switched_uC_per_cm2": [0.0, 5.3, 10.8, 16.3, 24.4, 31.0, 36.3], "largest_force_left_eV_per_A": 0.03}}, "top": {"r²SCAN+rVV10": {"a_b_c_A": [5.238, 5.116, 5.132], "volume_per_cation_site_A3": 34.39, "by_element": {"Sr": {"coordination": 7.5, "bond_A": 2.501, "bader_charge_e": 1.6}, "Zr": {"coordination": 6.4, "bond_A": 2.138, "bader_charge_e": 2.69}, "O": {"coordination": 3.2, "bond_A": 2.143, "bader_charge_e": -1.35}}, "mean_anion_shifts_from_fluorite_A": {"tetragonal_along_a": 0.288, "polar_along_c": 0.191, "antipolar_along_c": 0.169}}, "gap_eV": {"r²SCAN+rVV10": 4.19, "HSE06": 5.3}}}, "with the layers changing roles": {"motion": "The spacer layers turn polar as the polar ones turn into spacers. Halfway is the Pbcn structure, or the tetragonal one where the antipolar shift vanishes.", "polarisation_uC_per_cm2": {"r²SCAN+rVV10": 44.8, "r²SCAN": 42.9, "PBEsol": 45.3, "LDA": 46.5}, "steepest_slope_as_a_field_there_and_back_MV_per_cm": {"r²SCAN+rVV10": [6.1, 5.2], "r²SCAN": [6.3, 5.3], "PBEsol": [5.9, 5.4], "LDA": [8.3, 4.6]}, "antipolar_shift_near_halfway_A": {"r²SCAN+rVV10": 0.09, "r²SCAN": 0.09, "PBEsol": 0.07, "LDA": 0.06}, "r²SCAN+rVV10": {"anions'_mean_travel_against_the_cations_A": 0.504, "effective_charge_of_an_anion_over_that_travel_e": -1.97, "images": {"charge_switched_uC_per_cm2": [0.0, 3.5, 7.0, 9.7, 14.0, 18.1, 22.3, 26.7, 31.4, 36.4, 41.5, 47.5, 53.8, 59.4, 64.7, 69.5, 73.8, 77.9, 82.0, 85.8, 89.6], "largest_force_left_eV_per_A": 0.08}}, "top": {"r²SCAN+rVV10": {"a_b_c_A": [5.274, 5.116, 5.129], "volume_per_cation_site_A3": 34.6, "by_element": {"Sr": {"coordination": 6.2, "bond_A": 2.42, "bader_charge_e": 1.58}, "Zr": {"coordination": 6.2, "bond_A": 2.132, "bader_charge_e": 2.68}, "O": {"coordination": 3.2, "bond_A": 2.139, "bader_charge_e": -1.35}}, "mean_anion_shifts_from_fluorite_A": {"tetragonal_along_a": 0.296, "polar_along_c": -0.1, "antipolar_along_c": 0.15}}, "gap_eV": {"r²SCAN+rVV10": 3.64, "HSE06": 4.72}}}, "across the cation planes": {"motion": "The threefold oxygens go on through a plane of cations, by the Pbcm structure. That moves charge the opposite way to the other two routes.", "polarisation_uC_per_cm2": {"r²SCAN+rVV10": 60.2, "r²SCAN": 61.5, "PBEsol": 60.6, "LDA": 61.5}, "steepest_slope_as_a_field_there_and_back_MV_per_cm": {"r²SCAN+rVV10": [15.4, 15.5], "r²SCAN": [16.0, 16.1], "PBEsol": [16.1, 16.2], "LDA": [16.4, 16.5]}, "r²SCAN+rVV10": {"anions'_mean_travel_against_the_cations_A": 0.67, "effective_charge_of_an_anion_over_that_travel_e": -1.99, "images": {"charge_switched_uC_per_cm2": [0.0, 6.6, 15.9, 28.5, 43.8, 60.4, 76.8, 91.9, 104.4, 113.7, 120.4], "largest_force_left_eV_per_A": 0.04}}, "top": {"r²SCAN+rVV10": {"a_b_c_A": [5.325, 5.01, 5.056], "volume_per_cation_site_A3": 33.72, "by_element": {"Sr": {"coordination": 5.9, "bond_A": 2.451, "bader_charge_e": 1.58}, "Zr": {"coordination": 6.0, "bond_A": 2.121, "bader_charge_e": 2.67}, "O": {"coordination": 3.0, "bond_A": 2.114, "bader_charge_e": -1.34}}, "mean_anion_shifts_from_fluorite_A": {"tetragonal_along_a": 0.342, "polar_along_c": 0.612, "antipolar_along_c": 0.612}}, "gap_eV": {"r²SCAN+rVV10": 3.72, "HSE06": 4.74}}}}, "easiest_uniform_route": {"r²SCAN+rVV10": "with the layers changing roles", "r²SCAN": "with the layers changing roles", "PBEsol": "with the layers changing roles", "LDA": "with the layers changing roles", "HSE06": "with the layers changing roles", "r²SCAN+rVV10 in VASP": "with the layers changing roles"}, "r²SCAN+rVV10_structure_at_the_top_with_the_layers_changing_roles": {"cell_A": [[10.548, 0.0, 0.0], [0.0, 10.232, 0.0], [0.0, 0.0, 10.259]], "fractional_positions": {"Sr": "0.0041 0.9908 0.0162; 0.7490 0.7545 0.0167", "Zr": "0.0163 0.0012 0.5256; 0.9866 0.2513 0.2720; 0.9951 0.2570 0.7844; 0.0087 0.5011 0.0322; 0.0157 0.4879 0.5228; 0.9831 0.7623 0.2811; 0.0172 0.7257 0.7520; 0.2375 0.9943 0.2724; 0.2489 0.0011 0.7688; 0.2556 0.2517 0.0307; 0.2624 0.2553 0.5256; 0.2388 0.4985 0.2764; 0.2476 0.4890 0.7840; 0.2582 0.7510 0.0286; 0.2550 0.7547 0.5203; 0.4964 0.0086 0.0313; 0.5066 0.9909 0.5248; 0.4887 0.2555 0.2788; 0.4954 0.2483 0.7806; 0.5048 0.4992 0.0300; 0.5121 0.4895 0.5292; 0.4934 0.7529 0.2739; 0.4905 0.7363 0.7622; 0.7351 0.9995 0.2746; 0.7525 0.0289 0.7450; 0.7595 0.2567 0.0361; 0.7643 0.2681 0.5218; 0.7360 0.5053 0.2749; 0.7449 0.4947 0.7828; 0.7616 0.7571 0.5353", "O": "0.1621 0.1173 0.1347; 0.0799 0.1113 0.3757; 0.1718 0.1050 0.6144; 0.1094 0.1217 0.8571; 0.1013 0.3671 0.1533; 0.1484 0.3704 0.4047; 0.1123 0.3631 0.6523; 0.1470 0.3671 0.9036; 0.1721 0.5973 0.1192; 0.0849 0.6133 0.3802; 0.1601 0.6154 0.6404; 0.1022 0.6077 0.8840; 0.1192 0.8449 0.1584; 0.1421 0.8736 0.4023; 0.1117 0.8680 0.6427; 0.1643 0.8605 0.8853; 0.4086 0.1506 0.1301; 0.3300 0.1443 0.3750; 0.4144 0.1321 0.6347; 0.3534 0.1243 0.8907; 0.3533 0.3889 0.1509; 0.3958 0.3857 0.4041; 0.3634 0.3764 0.6557; 0.3975 0.3737 0.9024; 0.4118 0.6473 0.1260; 0.3291 0.6478 0.3699; 0.4058 0.6305 0.6204; 0.3494 0.6282 0.8791; 0.3527 0.8956 0.1402; 0.3931 0.8848 0.3968; 0.3614 0.8750 0.6470; 0.4377 0.8661 0.9010; 0.6556 0.1130 0.1255; 0.5736 0.1062 0.3729; 0.6600 0.1200 0.6076; 0.5997 0.0898 0.8679; 0.6014 0.3635 0.1492; 0.6451 0.3699 0.4012; 0.6123 0.3656 0.6538; 0.6457 0.3629 0.9001; 0.6457 0.6048 0.1374; 0.5758 0.6093 0.3813; 0.6620 0.6132 0.6316; 0.5986 0.6145 0.8784; 0.5958 0.8789 0.1508; 0.6443 0.8673 0.4063; 0.6160 0.8742 0.6642; 0.8985 0.1533 0.1358; 0.8291 0.1435 0.3813; 0.9059 0.1344 0.6368; 0.8460 0.1337 0.8827; 0.8502 0.3936 0.1525; 0.8970 0.3853 0.4022; 0.8637 0.3895 0.6523; 0.8959 0.3805 0.9063; 0.9207 0.6387 0.1357; 0.8217 0.6514 0.3738; 0.9212 0.6452 0.6018; 0.8623 0.6355 0.8551; 0.8580 0.8887 0.1736; 0.8924 0.8839 0.4278; 0.8647 0.8718 0.7035"}}, "notes_on_the_results": {"doubts": ["In r²SCAN no saddle was found near the free path's top, so it has no value there."]}, "run_times": ["tighter r²SCAN+rVV10 relaxations of the phases in our DFT code, 4 runs (94 atoms): 58 to 134 s each on 8 vCPUs (AMD EPYC, Intel Xeon).", "one route's r²SCAN+rVV10 relaxations and elastic bands in our DFT code, with starts and steps from PET-MAD, 3 runs (94 atoms): 975 to 5,287 s each on 8 vCPUs (AMD EPYC, Intel Xeon).", "a search for paths with PET-MAD, and its r²SCAN+rVV10 saddles in our DFT code, 2 runs (94 atoms): 828 to 1,023 s each on 16 vCPUs (Intel Xeon).", "r²SCAN+rVV10 single points in our DFT code, with a search for lower electronic states and Bader charges (94 atoms): 1,584 s on 8 vCPUs (AMD EPYC).", "the phases, bands and saddle relaxed again in r²SCAN, in our DFT code, with steps from PET-MAD (94 atoms): 1,582 s on 8 vCPUs (AMD EPYC).", "tighter r²SCAN relaxations of the phases in our DFT code (94 atoms): 293 s on 8 vCPUs (Intel Xeon).", "r²SCAN single points in our DFT code, with a search for lower electronic states (94 atoms): 573 s on 8 vCPUs (Intel Xeon).", "the phases, bands and saddle relaxed again in PBEsol, in our DFT code, with steps from PET-MAD (94 atoms): 2,063 s on 8 vCPUs (Intel Xeon).", "tighter PBEsol relaxations of the phases in our DFT code (94 atoms): 437 s on 8 vCPUs (Intel Xeon).", "PBEsol single points in our DFT code, with a search for lower electronic states (94 atoms): 226 s on 8 vCPUs (Intel Xeon).", "the phases, bands and saddle relaxed again in LDA, in our DFT code, with steps from PET-MAD (94 atoms): 1,374 s on 8 vCPUs (AMD EPYC).", "tighter LDA relaxations of the phases in our DFT code (94 atoms): 231 s on 8 vCPUs (Intel Xeon).", "LDA single points in our DFT code, with a search for lower electronic states (94 atoms): 279 s on 8 vCPUs (Intel Xeon).", "HSE06 single points in our DFT code, with a search for lower electronic states (94 atoms): 53 s on one H100.", "r²SCAN+rVV10 single points in our DFT code, with a search for lower electronic states and Berry phases (94 atoms): 7,971 s on 8 vCPUs (Intel Xeon).", "r²SCAN single points in our DFT code, with a search for lower electronic states and Berry phases (94 atoms): 1,874 s on 8 vCPUs (Intel Xeon).", "PBEsol single points in our DFT code, with a search for lower electronic states and Berry phases (94 atoms): 518 s on 8 vCPUs (Intel Xeon).", "LDA single points in our DFT code, with a search for lower electronic states and Berry phases (94 atoms): 770 s on 8 vCPUs (Intel Xeon)."]}